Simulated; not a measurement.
{"formula": "LaRh5Si2", "space_group": "Immm", "property": "surface energy and work function", "of": {"face": "(0 1 1)", "terminations": ["La, with Rh at 0.84 Å beneath it as cut", "Rh, with Si at 0.65 Å beneath it as cut"]}, "method": {"name": "r²SCAN on a slab", "program": "dft", "known_error": "In our r²SCAN tests, work functions were 0.2 eV too low on average and up to 0.7 (37 faces of 16 crystals), and five elements' mean surface energies within 21% of measurement; compounds' are untested."}, "notes": ["The surface stress is rough: in our test on one face of a metal, it went from 0.8 to 1.9 N/m with the mesh and the thickness.", "The cut breaks 21.6 La–Rh (3.16 to 3.35 Å), 8.6 La–Si (3.29 Å), 8.6 Rh–Rh (2.86 Å) and 8.6 Rh–Si (2.33 Å) bonds per nm², for the two new faces together.", "The slab's two sides differ, so its energy and stress are their means, and any pair of numbers is in the order of the terminations.", "The slab is bare and stoichiometric. A learned potential (PET-OMat) chose its cut and starting positions, from which r²SCAN relaxed it, with its middle held. A reconstruction may have been missed, and no other thickness was tried."], "structure": {"cell": {"a": 3.885, "b": 6.691, "c": 9.887}, "sites": [["La", "2a", 0, 0, 0], ["Rh", "2d", 0.5, 0, 0.5], ["Rh", "8l", 0, 0.1997, 0.3509], ["Si", "4j", 0.5, 0, 0.268]], "relaxed_in": "r²SCAN", "starting_structure": "a calculated one from the Alexandria database", "slab": {"atoms": 24, "thickness_A": 16.6, "surface_cell": {"a": 3.89, "b": 6.28, "gamma": 72.0}}}, "values": {"mean_surface_energy_J_per_m2": 2.06, "work_function_eV": [2.88, 4.56], "mean_tensile_surface_stress_averaged_over_directions_N_per_m": 2.0, "outer_atoms_move_out_from_slab_middle_A": [{"La": -0.37}, {"Rh": -0.14}]}, "ground_state": {"method": "r²SCAN", "program": "dft", "energy_above_hull_meV_per_atom": 17, "magnetic_order": "none"}, "notes_on_the_results": {"notes": ["Another cut of this face gives 1.95 J/m²."]}, "run_times": {"this_property": ["The learned potential PET-OMat, first guess at the structure, which DFT may not use (8 atoms): 9 s on 4 vCPUs (Intel Xeon).", "The learned potential PET-OMat, screening and relaxations of candidate slabs, 3 runs (at most 112 atoms): from 31 s (1 face) to 3.5 min (14 faces) on 16 vCPUs, summing to 4.7 min.", "r²SCAN relaxation in a fixed cell, 4 runs (cell with vacuum): from 53 s (40 atoms, 36 k-points, 6 steps) to 2.1 min (48 atoms, 30 k-points, 6 steps) on 16 vCPUs, summing to 6.5 min.", "r²SCAN single point, 8 runs: from 26 s (8 atoms, 2,106 k-points) to 3.0 min (48 atoms, 63 k-points, cell with vacuum) on 16 vCPUs, summing to 13 min.", "Together these used 6.4 vCPU-hours.", "These runs were for 4 cuts of its faces together."]}}